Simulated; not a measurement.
{"formula": "Ca2Mg12Ga7", "space_group": "P-3", "property": "electric field gradients and quadrupole couplings", "method": {"name": "r²SCAN", "program": "dft", "known_error": "In our tests on 74 crystals, 83 quadrupole couplings of various elements lay typically 10% from the measured ones, and within 25% four times in five, though small ones can be far off."}, "notes": ["The gradients are for atoms at rest. Vzz is the tensor's principal value of largest size. A coupling is the size of eQVzz/h, for the isotope's tabulated quadrupole moment Q (Stone, IAEA, INDC(NDS)-0833, 2021). A site's number counts its element's sites in the structure's order."], "caution": "Some of these results are doubtful; see the notes after them.", "values": {"sites": {"Ca": {"Vzz_1e21_V_per_m2": -0.75, "asymmetry": 0.0, "isotope": "43Ca", "quadrupole_coupling_size_MHz": 0.743, "highest_NQR_line_MHz": 0.159}, "Mg1": {"Vzz_1e21_V_per_m2": 0.78, "asymmetry": 0.32, "isotope": "25Mg", "quadrupole_coupling_size_MHz": 3.77, "highest_NQR_line_MHz": 1.11}, "Mg2": {"Vzz_1e21_V_per_m2": 0.83, "asymmetry": 0.71, "isotope": "25Mg", "quadrupole_coupling_size_MHz": 3.97, "highest_NQR_line_MHz": 1.1}, "Ga1": {"Vzz_1e21_V_per_m2": 11.0, "asymmetry": 0.0, "Vzz_axis": "along c", "isotope": "69Ga", "quadrupole_coupling_size_MHz": 45.5, "highest_NQR_line_MHz": 22.8}, "Ga2": {"Vzz_1e21_V_per_m2": 7.75, "asymmetry": 0.03, "Vzz_axis": "along c", "isotope": "69Ga", "quadrupole_coupling_size_MHz": 32.0, "highest_NQR_line_MHz": 16.0}}}, "structure": {"cell": {"a": 11.88, "c": 3.624}, "sites": [["Ca", "2d", "1/3", "2/3", 0.2423], ["Mg", "6g", 0.0637, 0.4428, 0.7484], ["Mg", "6g", 0.0977, 0.2518, 0.2485], ["Ga", "1a", 0, 0, 0], ["Ga", "6g", 0.1348, 0.7084, 0.7445]], "relaxed_in": "r²SCAN", "starting_structure": "a calculated one from the Alexandria database"}, "ground_state": {"method": "r²SCAN", "program": "dft", "energy_above_hull_meV_per_atom": 14, "magnetic_order": "none"}, "notes_on_the_results": {"notes": ["By Löwdin's projections, Ga1's p orbital along the axis of Vzz holds 0.89 electrons, and the two across it 1.31 each on average; Ga2's p orbital along the axis of Vzz holds 0.93 electrons, and the two across it 1.29 each on average. These counts move charge from anions to cations, so they compare only between sites with like neighbours, and to about 0.03 electron. In our tests such counts followed large changes of a gradient, but not always those of about 10%.", "At Ca, Mg1 and Mg2, a coarser mesh of k-points may change the gradient by up to a quarter, or by 0.04 × 10²¹ V/m² where it is small."]}, "run_times": {"this_property": ["r²SCAN single point with electric field gradients, 2 runs (21 atoms): 23 s (252 k-points) and 27 s (486 k-points) on 16 vCPUs (AMD EPYC).", "r²SCAN single point (21 atoms, 252 k-points): 33 s on 16 vCPUs (Intel Xeon).", "Together these used 22 vCPU-minutes."]}}